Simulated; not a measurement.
{"formula": "PbTi2O5", "space_group": "Pmmn", "property": "spin–orbit splittings at the band edges", "method": {"name": "r²SCAN with spin–orbit coupling", "program": "dft", "known_error": "In our tests on 11 semiconductors with no atom heavier than tellurium, r²SCAN's split-off energies were typically 5% under the measured ones (in Carrier and Wei, arXiv:cond-mat/0403409), while its gaps are usually too narrow, and its spin splittings have had only one test against measurement (Sakano et al., arXiv:1205.3005)."}, "notes": ["The bands, and so the gap, were made self-consistent with spin–orbit coupling, with no atom moved.", "The crystal has an inversion, which with time reversal keeps every level twofold, so no band's spins are split.", "Coordinates of k are in the reciprocal axes of the conventional cell.", "The remaining notes are on the crystal's structure and ground state.", "The gap in r²SCAN is typically 20 to 30% too narrow, by our tests."], "values": {"r²SCAN_gap_without_the_coupling_eV": 2.74, "r²SCAN_gap_with_the_coupling_eV": 2.72, "valence_top_at": "near k = (0.35, 0, 0)", "conduction_bottom_at": "Γ", "valence_spin_splitting_meV": 0, "valence_spin_splitting_coefficient_α_eV_Å": 0, "conduction_spin_splitting_meV": 0, "conduction_spin_splitting_coefficient_α_eV_Å": 0}, "structure": {"origin_choice": 2, "cell": {"a": 3.744, "b": 11.586, "c": 5.072}, "sites": [["Pb", "2a", 0.25, 0.25, 0.1214], ["Ti", "4e", 0.25, 0.5954, 0.3965], ["O", "2b", 0.25, 0.75, 0.5317], ["O", "4e", 0.25, 0.0744, 0.4881], ["O", "4e", 0.25, 0.6158, 0.0638]], "relaxed_in": "r²SCAN", "starting_structure": "a calculated one, made by putting other elements into a structure from the Materials Project or the Crystallography Open Database and relaxing it with the learned potential PET-OMat"}, "ground_state": {"method": "r²SCAN", "program": "dft", "energy_above_hull_meV_per_atom": 39, "magnetic_order": "none"}, "notes_on_the_results": {"notes": ["Without the coupling, neither edge is a threefold level that lies clear of the other bands, so no split-off energy is given."]}, "run_times": {"this_property": ["r²SCAN+SOC single point with band energies (16 atoms, 40 k-points, with a search for the band edges): 2.7 min on 16 vCPUs (AMD EPYC)."]}}